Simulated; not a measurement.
{"formula": "Y2Zn2Al", "space_group": "Cmmm", "property": "electric field gradients and quadrupole couplings", "method": {"name": "r²SCAN", "program": "dft", "known_error": "In our tests on 74 crystals, 83 quadrupole couplings of various elements lay typically 10% from the measured ones, and within 25% four times in five, though small ones can be far off."}, "notes": ["The gradients are for atoms at rest. Vzz is the tensor's principal value of largest size. A coupling is the size of eQVzz/h, for the isotope's tabulated quadrupole moment Q (Stone, IAEA, INDC(NDS)-0833, 2021)."], "caution": "Some of these results are doubtful; see the notes after them.", "values": {"sites": {"Y": {"Vzz_1e21_V_per_m2": -2.85, "asymmetry": 0.83}, "Zn": {"Vzz_1e21_V_per_m2": 5.92, "asymmetry": 0.49, "isotope": "67Zn", "quadrupole_coupling_size_MHz": 17.5, "highest_NQR_line_MHz": 5.02}, "Al": {"Vzz_1e21_V_per_m2": 1.71, "asymmetry": 0.31, "Vzz_axis": "along c", "isotope": "27Al", "quadrupole_coupling_size_MHz": 6.06, "highest_NQR_line_MHz": 1.78}}}, "structure": {"cell": {"a": 4.351, "b": 13.773, "c": 3.56}, "sites": [["Y", "4i", 0, 0.1213, 0], ["Zn", "4j", 0, 0.2992, 0.5], ["Al", "2c", 0.5, 0, 0.5]], "relaxed_in": "r²SCAN", "starting_structure": "a calculated one from the Alexandria database"}, "ground_state": {"method": "r²SCAN", "program": "dft", "energy_above_hull_meV_per_atom": 35, "magnetic_order": "none"}, "notes_on_the_results": {"notes": ["By Löwdin's projections, Al's p orbital along the axis of Vzz holds 0.78 electrons, and the two across it 0.97 each on average. These counts move charge from anions to cations, so they compare only between sites with like neighbours, and to about 0.03 electron. In our tests an imbalance of under 0.2 electron followed the gradient poorly.", "At Y and Zn, a coarser mesh of k-points may change the gradient by up to a quarter, or by 0.04 × 10²¹ V/m² where it is small.", "Where the asymmetry is near 1, Vzz's sign and axis say little."]}, "run_times": {"this_property": ["r²SCAN single point with electric field gradients (5 atoms, 3,800 k-points): 20 s on 16 vCPUs (Intel Xeon).", "r²SCAN single point with electric field gradients (5 atoms, 1,800 k-points): 35 s on 4 vCPUs (Intel Xeon).", "r²SCAN single point (5 atoms, 864 k-points): 18 s on 4 vCPUs (Intel Xeon).", "Together these used 8.9 vCPU-minutes."]}}